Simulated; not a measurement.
{"formula": "RbTlCaF4", "space_group": "I4mm", "property": "effective masses", "method": {"name": "r²SCAN without spin–orbit coupling or phonons, as the bare bands' conductivity masses, averaged over each edge's carriers at 300 K", "program": "The DFT code and BoltzTraP2 26.3.1", "known_error": "Without spin–orbit coupling, masses in compounds of Tl, Pb, Bi, Po or At can be far off, and in our tests on two lead chalcogenides were about four times the measured ones or more."}, "notes": ["A carrier's mass is the harmonic mean over directions.", "The distance to the next band is the least at one k-point, among the states within 0.1 eV of the edge.", "Spin–orbit coupling on its heavy atoms can change the masses markedly.", "Values are capped at 50 mₑ. A heavier mass is only rough, and the interpolation's noise can make it far too light.", "Coordinates of k are in the reciprocal axes of the conventional cell.", "The remaining notes are on the crystal's structure and ground state.", "Without spin–orbit coupling, the gap in r²SCAN of a halide of Tl or Pb is typically about 10% too narrow.", "With spin–orbit coupling a gap in r²SCAN is usually too narrow, so it needn't be nearer the real one than the gap without."], "values": {"electron_mass_mₑ": 0.75, "electron_masses_by_direction_mₑ": {"in the ab plane": 0.5, "along c": "over 50"}, "electron_density_of_states_mass_mₑ": 3.4, "effective_density_of_conduction_states_at_300_K_per_cm3": 1.6e+20, "conduction_bottom_at": "zone-boundary point k = (0.5, 0, 0.5)", "distance_to_the_next_conduction_band_eV": 1.79, "hole_mass_mₑ": 1.9, "hole_masses_by_direction_mₑ": {"in the ab plane": 1.3, "along c": "over 50"}, "hole_density_of_states_mass_mₑ": 6.0, "effective_density_of_valence_states_at_300_K_per_cm3": 3.7e+20, "valence_top_at": "near k = (0.52, 0, 0)", "distance_to_the_next_valence_band_eV": 1.13}, "structure": {"cell": {"a": 4.415, "c": 13.915}, "sites": [["Rb", "2a", 0, 0, 0], ["Tl", "2a", 0, 0, 0.2995], ["Ca", "2a", 0, 0, 0.6461], ["F", "2a", 0, 0, 0.4819], ["F", "2a", 0, 0, 0.8064], ["F", "4b", 0, 0.5, 0.1405]], "relaxed_in": "r²SCAN", "starting_structure": "a calculated one from the Alexandria database"}, "ground_state": {"method": "r²SCAN", "program": "dft", "energy_above_hull_meV_per_atom": 42, "magnetic_order": "none"}, "notes_on_the_results": {"notes": ["Electrons, whose edge lies at the zone-boundary point k = (0.5, 0, 0.5): 0.50 mₑ in the ab plane and 770 along c, with a harmonic mean of 0.75. Their density-of-states mass, with all bands and valleys, is 3.38 mₑ. At the edge's own wavevector, the next band lies 1.94 eV higher. Among the states within 0.1 eV of the edge, that vertical distance falls to about 1.79 eV.", "The valence band comes within 0.02 eV of its top at the zone-boundary point k = (0.5, 0, 0.5) too.", "Holes, whose edge lies at a point near k = (0.52, 0, 0): 1.28 mₑ in the ab plane and 59 along c, with a harmonic mean of 1.90. Their band comes within 0.02 eV of that edge at the zone-boundary point k = (0.5, 0, 0.5), where the gap counts as direct. Their density-of-states mass, with all bands and valleys, is 6.04 mₑ. At the edge's own wavevector, the next band lies 1.24 eV lower. Among the states within 0.1 eV of the edge, that vertical distance falls to about 1.13 eV."]}, "run_times": {"this_property": ["r²SCAN single point with band energies, 3 runs (7 atoms, 75 k-points): from 5 s (bands at 1 k-point) to 11 s (bands at 48 k-points) on 4 vCPUs, summing to 22 s.", "r²SCAN single point with band energies, 3 runs (7 atoms, 75 k-points): from 4 s (bands at 255 k-points) to 11 s (bands at 320 k-points) on 16 vCPUs, summing to 24 s.", "BoltzTraP2, band interpolation and Boltzmann transport (7 atoms, 2 bands, 426 irreducible k-points): 6 s on 4 vCPUs (AMD EPYC).", "Together these used 8.3 vCPU-minutes."]}}